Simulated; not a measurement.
{"formula": "ScNb(PO4)2(SO4)", "space_group": "Cc", "property": "Bader charges", "method": {"name": "r²SCAN, with Bader's analysis of the density", "program": "our DFT code", "known_error": "In our tests on over 100 crystals, our DFT code's and VASP's mean charges of an element differed by 0.01 e in the median, and by about 0.3 e at most, in perchlorates, where our DFT code's match a calculation with all the electrons."}, "notes": ["Sites are numbered by element in the order of the structure's list, and are given only where an element's atoms differ by 0.05 e or more.", "A Bader charge is not an oxidation state: in a salt it's usually smaller, and in an alloy it also counts how the atoms share the space.", "Our own script averages the atoms' charges, and gives any maximum of the density on a bond between two like atoms of a non-metal or metalloid to those atoms.", "The remaining notes are on the crystal's structure and ground state.", "In a wide-gap oxide of Ti, V, Nb, Ta, Mo or W, the gap in r²SCAN is typically 0 to 15% below the measured edge of absorption, by our tests."], "values": {"mean_charges_e": {"Sc": 2.25, "Nb": 3.0, "P": 3.91, "S": 4.17, "O": -1.44}, "charges_of_unlike_sites_e": {"O1": -1.52, "O2": -1.52, "O3": -1.41, "O4": -1.43, "O5": -1.39, "O6": -1.36, "O7": -1.4, "O8": -1.37, "O9": -1.41, "O10": -1.38, "O11": -1.51, "O12": -1.52}, "mean_basin_volumes_Å3": {"Sc": 8.2, "Nb": 9.1, "P": 2.8, "S": 3.4, "O": 16.6}}, "structure": {"cell": {"a": 15.197, "b": 8.767, "c": 9.081, "beta": 124.87}, "sites": [["Sc", "4a", -0.0062, 0.2487, -0.0106], ["Nb", "4a", 0.2137, 0.2601, 0.6395], ["P", "4a", 0.1073, 0.469, 0.8155], ["P", "4a", 0.4616, 0.3885, 0.8085], ["S", "4a", 0.2469, 0.0957, 0.3241], ["O", "4a", 0.053, 0.3593, 0.8646], ["O", "4a", 0.034, 0.4347, 0.1552], ["O", "4a", 0.0663, 0.1876, 0.4713], ["O", "4a", 0.1502, 0.1646, 0.1742], ["O", "4a", 0.1876, 0.4266, 0.4808], ["O", "4a", 0.1824, 0.3759, 0.7799], ["O", "4a", 0.2559, 0.1194, 0.4941], ["O", "4a", 0.2425, 0.0734, 0.7972], ["O", "4a", 0.3395, 0.1546, 0.3338], ["O", "4a", 0.3653, 0.305, 0.7942], ["O", "4a", 0.459, 0.4455, 0.3451], ["O", "4a", 0.4521, 0.3606, 0.6375]], "relaxed_in": "r²SCAN", "starting_structure": "a calculated one from the Materials Project"}, "ground_state": {"method": "r²SCAN", "program": "our DFT code", "energy_above_hull_meV_per_atom": 29, "magnetic_order": "none"}, "notes_on_the_results": {"notes": ["The basins leave out 9% of the cell, where the density is under 0.001 electrons per bohr³."]}, "run_times": {"this_property": ["Our DFT code, r²SCAN single point with Bader charges (34 atoms, 72 k-points): 32 s on 16 vCPUs (AMD EPYC)."]}}